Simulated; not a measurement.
{"formula": "La3Zr2TaN6", "space_group": "C2/m", "property": "plasma frequency and Fermi velocity", "method": {"name": "r²SCAN", "program": "The DFT code and BoltzTraP2 26.3.1", "known_error": "In our tests on 28 metals, its plasma frequencies missed the measured ones by 13% in the median and were mostly too high, most of all in the magnets Fe and FeSn, at 1.7 and 2.6 times the measured."}, "notes": ["BoltzTraP2 interpolated the bands from 2772 irreducible k-points. The sums over the Fermi surface are at 300 K, without spin–orbit coupling. The plasma frequency is Drude's, unscreened. All electrons are taken to have one mean free path λ, which isn't calculated. Correlations that make electrons heavier are left out."], "structure": {"cell": {"a": 5.768, "b": 9.985, "c": 6.209, "beta": 108.06}, "sites": [["La", "2a", 0, 0, 0], ["La", "4g", 0, 0.3325, 0], ["Zr", "4h", 0, 0.1667, 0.5], ["Ta", "2d", 0, 0.5, 0.5], ["N", "4i", 0.2454, 0, 0.6984], ["N", "8j", 0.2258, 0.3396, 0.6964]], "relaxed_in": "r²SCAN", "starting_structure": "a calculated one from the Alexandria database"}, "values": {"plasma_frequency_eV": 4.86, "rms_fermi_velocity_1e5_m_per_s": 6.5, "resistivity_times_mean_free_path_1e-16_ohm_m2": 14.4, "lowest_plasma_frequency_eV": 4.62, "highest_plasma_frequency_eV": 5.02, "resistivity_times_mean_free_path_along_best_axis_1e-16_ohm_m2": 13.6, "resistivity_times_mean_free_path_along_worst_axis_1e-16_ohm_m2": 15.9}, "ground_state": {"method": "r²SCAN", "program": "dft", "energy_above_hull_meV_per_atom": 33, "magnetic_order": "none"}, "notes_on_the_results": {"notes": ["The plasma frequency is 5.02 eV at 5° from a, 4.94 along b and 4.62 at 5° from the normal to the ab plane, with a root mean square of 4.86. On their own k-mesh, these sums have 0.30 states per eV and atom at the Fermi level.", "The resistivity times λ is 13.6 × 10⁻¹⁶ Ω m² at 5° from a, 13.8 along b and 15.9 at 5° from the normal to the ab plane, with a harmonic mean of 14.4."]}, "run_times": {"this_property": ["r²SCAN single point with band energies, 8 runs (12 atoms, 256 k-points): from 12 s (bands at 129 k-points) to 39 s (bands at 1,386 k-points) on 16 vCPUs (AMD EPYC), summing to 3.4 min.", "BoltzTraP2, band interpolation and Boltzmann transport, 4 runs (12 atoms, 6 bands): from 5 s (129 irreducible k-points) to 30 s (2,772 irreducible k-points) on 4 vCPUs (AMD EPYC), summing to 48 s.", "Together these used 57 vCPU-minutes."]}}